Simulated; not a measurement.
{"formula": "Mg2TaNb3N6", "space_group": "C2/m", "property": "orbital make-up of the electronic states", "method": {"name": "r²SCAN, with Löwdin's projections of the states", "program": "our DFT code", "known_error": "In our tests on 61 crystals, our DFT code and VASP agreed within 0.05 eV on a centre and 1 point on a share nine times in ten, but another choice of orbitals often changes a share by 10 to 60% of itself, and typically moves a centre by 0.1 eV, or by 0.3 for an early metal's d and 0.7 for a metal's p."}, "notes": ["Our DFT code projects the states on free atoms' orbitals, made orthogonal by Löwdin's method, and our own script averages over energy, so counts and shares are approximate.", "A shell's centre is the mean energy of the middle 80% of its filled states, over all its element's atoms, and its marks are the means around their 10% and 90% points. Its count includes its share of the bonds, so a formally empty shell has one too.", "What a shell has below the lowest energy that is counted, as in the 2s bands of N, O and F, is left out, so its count can be short.", "Energies are from the Fermi level, and states are counted down to −12 eV. A shell may have gaps between its marks, so its centre is a mean and needn't be a level. Weight in a distant band can pull a mark far out, and the centre too.", "Densities of states are of both spins, and are converged to about 5%, except beside narrow peaks and in dips. Those at the Fermi level are averaged over about 0.1 eV, so beside a steep edge they take in its tail.", "The rest of the states lies in shells that aren't named, such as most elements' outer s, or in no orbital, as between the atoms. Most metals' empty p shells aren't projected on, so their neighbours' counts and shares take in part of that weight.", "These states are calculated without spin–orbit coupling, which would split Ta 5d."], "structure": {"cell": {"a": 5.286, "b": 9.179, "c": 5.423, "beta": 108.66}, "sites": [["Mg", "4g", 0, 0.3349, 0], ["Ta", "2a", 0, 0, 0], ["Nb", "2d", 0, 0.5, 0.5], ["Nb", "4h", 0, 0.1839, 0.5], ["N", "4i", 0.2461, 0, 0.744], ["N", "8j", 0.2451, 0.1642, 0.2323]], "relaxed_in": "r²SCAN", "starting_structure": "a calculated one from the Alexandria database"}, "values": {"filled_shells": {"Ta 5d": {"electrons_per_atom": 3.0, "centre_eV": -5.37, "lower_mark_eV": -7.6, "upper_mark_eV": -1.3}, "Nb 4d": {"electrons_per_atom": 3.5, "centre_eV": -4.19, "lower_mark_eV": -7.4, "upper_mark_eV": -0.7}, "N 2p": {"electrons_per_atom": 4.3, "centre_eV": -5.34, "lower_mark_eV": -7.4, "upper_mark_eV": -3.1}}, "states_at_the_fermi_level_per_eV_per_atom": 0.093, "mean_states_per_eV_per_atom_in_ranges_from_the_fermi_level": {"−1.5 to 0 eV": 0.23, "−0.3 to 0 eV": 0.11, "0 to 0.3 eV": 0.091, "0 to 1.5 eV": 0.32}, "shares_at_the_fermi_level_percent": {"Nb 4d": 70, "N 2p": 22, "Ta 5d": 4, "the rest": 4}, "states_at_the_fermi_level_per_eV_per_atom_of_its_element": {"Ta 5d": 0.047, "Nb 4d": 0.26, "N 2p": 0.04}}, "ground_state": {"method": "r²SCAN", "program": "our DFT code", "energy_above_hull_meV_per_atom": 106, "magnetic_order": "none"}, "notes_on_the_results": {"notes": ["Within 1.5 eV of the Fermi level the density of states, per eV and atom and averaged over about 0.1 eV, is highest (0.51) at +0.70 eV. Within 1.5 eV of the Fermi level it is lowest (0.073) at +0.10 eV."]}, "run_times": {"this_property": ["Our DFT code, r²SCAN single point with density of states (12 atoms, 448 k-points, 2,925-point k-mesh for the density of states): 42 s on 16 vCPUs (AMD EPYC)."]}}